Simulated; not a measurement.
{"formula": "CoMnTeO6", "space_group": "P4_2nm", "property": "Bader charges", "method": {"name": "r²SCAN+U (U = 2.3 eV on Co and 1.7 eV on Mn), with Bader's analysis of the density", "program": "our DFT code", "known_error": "In our tests on over 100 crystals, our DFT code's and VASP's mean charges of an element differed by 0.01 e in the median, and by about 0.3 e at most, in perchlorates, where our DFT code's match a calculation with all the electrons."}, "notes": ["A Bader charge is not an oxidation state: in a salt it's usually smaller, and in an alloy it also counts how the atoms share the space.", "Our own script averages the atoms' charges, and gives any maximum of the density on a bond between two like atoms of a non-metal or metalloid to those atoms.", "The values leave out spin–orbit coupling.", "The remaining notes are on the crystal's structure and ground state.", "In our tests on oxides, the gap in r²SCAN with a U missed measured ones by 0.5 eV on average, and was about as often too wide as too narrow.", "r²SCAN+U can choose the wrong magnetic order, or give one to a crystal that really has none."], "caution": "The crystal's structure or ground state is in some doubt; see the notes after the results.", "values": {"mean_charges_e": {"Co": 1.51, "Mn": 2.05, "Te": 3.42, "O": -1.16}, "mean_basin_volumes_Å3": {"Co": 8.4, "Mn": 6.9, "Te": 8.7, "O": 11.6}}, "structure": {"cell": {"a": 4.555, "c": 9.032}, "sites": [["Co", "2a", 0, 0, 0], ["Mn", "2a", 0, 0, 0.3306], ["Te", "2a", 0, 0, 0.6674], ["O", "4c", 0.2012, 0.2012, 0.8258], ["O", "4c", 0.1997, 0.1997, 0.1737], ["O", "4c", 0.1871, 0.1871, 0.4979]], "relaxed_in": "r²SCAN+U (U = 2.3 eV on Co and 1.7 eV on Mn)", "starting_structure": "a calculated one from the Alexandria database"}, "ground_state": {"method": "r²SCAN+U", "program": "our DFT code", "energy_above_hull_meV_per_atom": 0, "magnetic_order": "ferromagnetic"}, "notes_on_the_results": {"notes": ["The remaining notes are on the crystal's structure and ground state.", "The gap depends on the magnetic order: on the k-points of the final runs in r²SCAN+U, an order with opposed spins at +15.7 meV per Co or Mn atom has a gap about 0.5 eV wider than the given order's."]}, "run_times": {"this_property": ["Our DFT code, r²SCAN+U single point with Bader charges (18 atoms, 256 k-points, spin-polarised): 37 s on 16 vCPUs (AMD EPYC)."]}}